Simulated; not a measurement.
{"fragment": "Cl", "formula": "Cl", "covered_by": "N*, 14 in the cell, or 12.1 a nm²", "face": "Al₃Sc(111)", "about": "Part of a network of reactions for the thermal atomic layer deposition of Al3Sc on itself. The slab was cut from the crystal at rev-vdW-DF2's lattice (a = 4.094 Å), and is 7.3 Å thick, with its lowest 50% of atoms held and Al and Sc outermost. In rev-vdW-DF2 it had the lowest surface energy of 9 endings of 5 low-index faces that aren't polar, each in its smallest cell, at chemical potentials midway between those of the film's equilibria with its two neighbouring solids. In rev-vdW-DF2's tests of this slab with Cl, CO and an adatom, a finer k-mesh than the energies' moved an energy of adsorption by up to 0.03 eV (2.3%), a wider cell (where the site was the same) by 0.04 eV (2.8%), and more held layers by 0.11 eV (7.6%), where the percentages are of those energies' mean size.", "method": "Plane-wave PAW DFT in our DFT code. rev-vdW-DF2 made the structures and vibrations, from starts that learned potentials proposed, and r²SCAN+rVV10, optB88-vdW and RPBE are single points on those structures. optB88-vdW is close kin to rev-vdW-DF2, so their agreement shows little. RPBE has no dispersion, so it binds large fragments too weakly, to the slab and to each other. A star marks what is adsorbed. Energies are electronic, with no zero-point energy unless they say so. PET-MAD ran with D3 dispersion. The slab is Al48Sc16, with its lowest 32 atoms held, in a cell of 1.16 nm² by 22.5 Å, with a dipole correction. Its k-mesh is 2×2 shifted for structures and 3×3 shifted for energies, which are extrapolated from a Gaussian smearing of 0.2 eV. Each energy had a search for lower electronic states. rev-vdW-DF2's also tested for a magnet, and the other methods have spin only where it found one. In a bond or a structure the slab's atoms are marked (s) and the layer's (l), and z is from the slab's highest atom under the layer alone. Atoms count as bonded within 1.22 times the sum of their covalent radii plus 0.1 Å, and hollows of different stacking aren't told apart. Wavenumbers are with the slab held still, so by the reduced mass the stretch of a bond to one of its atoms is too low, by up to about half where that atom is much the lighter. The layer is held still too, so the stretch of a heavy atom's bond to one of its light atoms can be several times too low. The layer's copies are spectators, and whatever the equation names is added to them. Every structure has that same count, which stay whole on the slab but are arranged anew, and its energy is taken against the layer alone, as its own search arranged it, which needn't be the lowest way. What is added can squeeze the spectators into the rest of a small cell, which can cost more than on a wide face at this coverage. Only a metal atom that is added, bare or in a complex, may bond to spectators, and not if one of its ligands is their like. Any other bond to one counts as another species, and so as another step. Whether such a layer would form, or last at a process's temperature, isn't tested here.", "the_layer_alone_in_rev-vdW-DF2": {"copies_by_their_bonds": {"N to 2 Al and 1 Sc": 7, "N to 3 Al and 1 Sc": 4, "N to 3 Al and 2 Sc": 2, "N to 3 Al": 1}, "copies_under_a_slab_atom": 6, "it_rebuilds_the_face": "It moves atoms of the slab by up to about 1.8 Å."}, "known_errors": ["Against 9 binding energies of H, O and small molecules on Ru, Rh and Ir, derived from measurements, the mean absolute error was 0.33 eV (29% of the mean size) in rev-vdW-DF2, 0.49 (43%) in r²SCAN+rVV10, 0.33 (29%) in optB88-vdW and 0.29 (25%) in RPBE. In rev-vdW-DF2, all of them were too strong. RPBE's error is mostly that of NH₃ and two alkanes, which it binds too weakly or not at all. In rev-vdW-DF2, 7 differences between them of over 0.2 eV (0.61 on average) were 25% off, and 100% had the right sign. So rev-vdW-DF2 missed our pass mark (0.2 eV and 25%, with differences under 50% off and 85% right in sign). Trends between faces are barely tested. No measured case had a halogen, a precursor or a large ligand, or was on Mo or a compound.", "That check is of clean faces. Among spectators only two values were checked, water's binding among O on Ru and CO's barrier to burning among O on Rh (with 0.44 of a layer, against the measured 0.5), and the mean absolute error was 0.18 eV (20% of the mean size) in rev-vdW-DF2, 0.33 (37%) in r²SCAN+rVV10, 0.18 (21%) in optB88-vdW and 0.27 (30%) in RPBE. These are too few for a pass.", "A lower arrangement may exist. A fragment that is no step's reactant has seldom had such a start.", "Of 161 random states and tops on covered faces, a search twice as long from another seed found one lower by over 0.1 eV for 29 (18%), by 1.12 eV at most, and only a higher one for 25. It found one for 1 of the 2 that had none.", "In 14 random cases with no spin in the narrower cells, VASP's r²SCAN+rVV10 gave the saddles' heights over their two ends within 0.008 eV of this program's on average (1.0% of their mean size), and 0.04 eV at worst."], "search": "The learned potential PET-MAD relaxed 64 starts, and then 32 changes to the lowest. Some were set aside, as two spectators came within bonding distance (4 starts); one of the slab's atoms left its site (3 starts). Another learned potential relaxed the lowest again. DFT relaxed 5 of the proposed structures.", "reaction": "Cl(g) → Cl*", "its_energy_eV": {"covered": {"rev-vdW-DF2": -4.71, "r²SCAN+rVV10": -4.82, "optB88-vdW": -4.75, "RPBE": -4.3, "range": "0.52 eV, 11% of their mean size (0.11 eV without RPBE)", "signs": "agree"}, "clean": {"rev-vdW-DF2": -4.02, "r²SCAN+rVV10": -4.07, "optB88-vdW": -4.02, "RPBE": -3.52}}, "rise_from_the_clean_face_eV": {"rev-vdW-DF2": -0.69, "r²SCAN+rVV10": -0.75, "optB88-vdW": -0.73, "RPBE": -0.78, "range": "0.09 eV, 12% of their mean size (0.06 eV without RPBE)", "signs": "agree"}, "in_rev-vdW-DF2": {"bonded": "Cl to 2 Al", "bonded_on_the_clean_face": "Cl to 1 Al and 1 Sc", "bonds_to_the_slab_Å": {"Cl1–Al(s)": [2.38, 2.38]}, "bader_charge_e": -0.85, "work_function_eV": {"the_layer_alone": 4.07, "with_it": 4.39}, "wavenumbers_cm-1": "93 132 255", "to_the_nearest_spectators_Å": ["Cl1–N(l) 2.99", "Cl1–N(l) 3.49", "Cl1–N(l) 3.69"], "structure_Å": "Cl1 0.00 0.00 1.23; Al(s) 0.76 -1.73 -0.21; Al(s) -0.44 0.94 -0.90; N(l) 0.72 -0.35 -1.65; N(l) -0.70 -2.92 -0.55; N(l) 2.36 -2.51 -0.11"}, "notes_on_the_results": {"doubts": ["Cl*, with the layer, moves an atom of the slab by about 1.59 Å, so it doesn't simply lie on the face as that was cut."]}, "run_times": ["a search for a fragment's layers with the learned potential PET-MAD (84 atoms): 2,096 s on 16 vCPUs (AMD EPYC).", "anneals by molecular dynamics, and relaxations with a learned potential, and not DFT (78 atoms): 78 s on one shared H100.", "relaxations with a learned potential, and not DFT, 2 runs (78 to 79 atoms): 1 to 2 s each on one shared H100.", "rev-vdW-DF2 relaxation of a slab in our DFT code, 10 runs (78 to 79 atoms): 41 to 128 s each on 16 vCPUs (AMD EPYC, Intel Xeon).", "rev-vdW-DF2 single point on a slab in our DFT code, with a search for lower electronic states, 5 runs (78 to 79 atoms): 14 to 201 s each on 16 vCPUs (AMD EPYC, Intel Xeon).", "a search for a fragment's poses with the learned potential PET-MAD (65 atoms): 57 s on 16 vCPUs (AMD EPYC).", "a search for a fragment's poses among spectators with the learned potential PET-MAD (79 atoms): 187 s on 16 vCPUs (Intel Xeon).", "r²SCAN+rVV10 single point on a slab in our DFT code, with a search for lower electronic states, 3 runs (78 to 79 atoms): 67 to 102 s each on 16 vCPUs (AMD EPYC).", "optB88-vdW single point on a slab in our DFT code, with a search for lower electronic states, 3 runs (78 to 79 atoms): 28 to 87 s each on 16 vCPUs (AMD EPYC, Intel Xeon).", "RPBE single point on a slab in our DFT code, with a search for lower electronic states, 3 runs (78 to 79 atoms): 18 to 50 s each on 16 vCPUs (AMD EPYC, Intel Xeon).", "rev-vdW-DF2 force constants of an adsorbate by finite differences in our DFT code (79 atoms): 52 s on 16 vCPUs (AMD EPYC)."]}